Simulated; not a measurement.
{"formula": "Ca2Ag3AlGe4", "space_group": "P-4m2", "property": "electric field gradients and quadrupole couplings", "method": {"name": "r²SCAN", "program": "dft", "known_error": "In our tests on 74 crystals, 83 quadrupole couplings of various elements lay typically 10% from the measured ones, and within 25% four times in five, though small ones can be far off."}, "notes": ["The gradients are for atoms at rest. Vzz is the tensor's principal value of largest size. A coupling is the size of eQVzz/h, for the isotope's tabulated quadrupole moment Q (Stone, IAEA, INDC(NDS)-0833, 2021). A site's number counts its element's sites in the structure's order."], "values": {"sites": {"Ca": {"Vzz_1e21_V_per_m2": 1.2, "asymmetry": 0.17, "isotope": "43Ca", "quadrupole_coupling_size_MHz": 1.18, "highest_NQR_line_MHz": 0.252}, "Ag1": {"Vzz_1e21_V_per_m2": -3.43, "asymmetry": 0.0}, "Ag2": {"Vzz_1e21_V_per_m2": -7.45, "asymmetry": 0.15}, "Al": {"Vzz_1e21_V_per_m2": -1.01, "asymmetry": 0.0, "Vzz_axis": "along c", "isotope": "27Al", "quadrupole_coupling_size_MHz": 3.58, "highest_NQR_line_MHz": 1.08}, "Ge1": {"Vzz_1e21_V_per_m2": -10.1, "asymmetry": 0.0, "isotope": "73Ge", "quadrupole_coupling_size_MHz": 47.9, "highest_NQR_line_MHz": 7.98}, "Ge2": {"Vzz_1e21_V_per_m2": -10.3, "asymmetry": 0.0, "isotope": "73Ge", "quadrupole_coupling_size_MHz": 48.7, "highest_NQR_line_MHz": 8.12}, "Ge3": {"Vzz_1e21_V_per_m2": -2.42, "asymmetry": 0.19, "isotope": "73Ge", "quadrupole_coupling_size_MHz": 11.4, "highest_NQR_line_MHz": 1.9}}}, "structure": {"cell": {"a": 4.185, "c": 11.591}, "sites": [["Ca", "2g", 0, 0.5, 0.2462], ["Ag", "1a", 0, 0, 0], ["Ag", "2g", 0, 0.5, 0.6443], ["Al", "1b", 0.5, 0.5, 0], ["Ge", "1c", 0.5, 0.5, 0.5], ["Ge", "1d", 0, 0, 0.5], ["Ge", "2g", 0, 0.5, 0.862]], "relaxed_in": "r²SCAN", "starting_structure": "a guess, made by putting other elements into a known structure and scaling its cell"}, "ground_state": {"method": "r²SCAN", "program": "dft", "energy_above_hull_meV_per_atom": 71, "magnetic_order": "none"}, "notes_on_the_results": {"notes": ["By Löwdin's projections, Al's p orbital along the axis of Vzz holds 0.74 electrons, and the two across it 0.71 each on average. These counts move charge from anions to cations, so they compare only between sites with like neighbours, and to about 0.03 electron. In our tests an imbalance of under 0.2 electron followed the gradient poorly.", "At Ca, Ag1, Ag2, Ge1, Ge2 and Ge3, a coarser mesh of k-points may change the gradient by up to a quarter, or by 0.04 × 10²¹ V/m² where it is small."]}, "run_times": {"this_property": ["r²SCAN single point with electric field gradients, 2 runs (10 atoms): 13 s (968 k-points) and 29 s (1,960 k-points) on 16 vCPUs (AMD EPYC).", "r²SCAN single point (10 atoms, 432 k-points): 34 s on 4 vCPUs (AMD EPYC).", "Together these used 13 vCPU-minutes."]}}